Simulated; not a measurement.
{"formula": "EuPtIn", "space_group": "Pnma", "property": "magnetic moments under pressure", "method": {"name": "r²SCAN, from cells of slightly less and more volume with the shape and atoms relaxed, at 0 K", "program": "dft", "known_error": "In our tests of r²SCAN on three strongly magnetic metals, the net moment's fall with pressure was within 12% of the measured one in two of them, but three times too small in YFe₂, and in 29 crystals whose d ln m/d ln V was 1 or more, another meta-GGA found no magnetic order in half, and typically differed by a factor of two in the rest."}, "notes": ["The values leave out spin–orbit coupling.", "The remaining notes are on the crystal's structure and ground state.", "r²SCAN puts Eu's filled 4f levels too high, which narrows the gap of a compound of divalent Eu or closes it, and its volume can be 5% too small.", "r²SCAN can choose the wrong magnetic order in a metal."], "caution": "The crystal's structure or ground state is in some doubt; see the notes after the results.", "values": {"log_moment_slope_with_log_volume": 0.04, "hydrostatic_bulk_modulus_GPa": 79.9}, "structure": {"cell": {"a": 7.395, "b": 4.48, "c": 8.457}, "sites": [["Eu", "4c", 0.0339, 0.25, 0.1788], ["Pt", "4c", 0.2683, 0.25, 0.878], ["In", "4c", 0.1461, 0.25, 0.5644]], "relaxed_in": "r²SCAN", "starting_structure": "a calculated one from the Materials Project"}, "ground_state": {"method": "r²SCAN", "program": "dft", "energy_above_hull_meV_per_atom": 0, "magnetic_order": "antiferromagnetic", "kind_of_order_is_decided_in_this_method": false}, "notes_on_the_results": {"notes": ["With 2% less and more volume (steps of 0.02 in ln V), and the shape and atoms relaxed, in the same magnetic order, the pressure changes by +1.68 and −1.52 GPa, which is a bulk modulus of 79.9 GPa. Each 1% of volume changes a by 0.46%, b by 0.25% and c by 0.29%.", "The integral of the spin density's size, which is 2.37 μB per atom, changes by −0.09% when squeezed and by +0.09% when stretched, so d ln m/d ln V is 0.04.", "The remaining notes are on the crystal's structure and ground state.", "The magnetic order is undecided, since the lowest states are too close to rank with confidence.", "Spin–orbit coupling takes the ground state's density of states at the Fermi level from 0.86 to 1.07 per eV per atom. So large a change may come from a sharp peak, and is then unreliable."]}, "run_times": {"this_property": ["r²SCAN relaxation in a fixed cell, 7 runs (24 atoms, 160 k-points, spin-polarised): from 91 s (1 step) to 2.5 min (3 steps) on 16 vCPUs, summing to 15 min."]}}